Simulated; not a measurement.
{"formula": "NaMgBi", "space_group": "P4/nmm", "property": "band gap under pressure", "method": {"name": "r²SCAN+rVV10, from cells of slightly less and more volume with the shape and atoms relaxed, at 0 K", "program": "dft", "known_error": "In our tests of r²SCAN on nine mostly stiff crystals without moments, the gap's dE/d ln V was on average 1.0 eV from the measured one and its dE/dP 7 meV per GPa, though a soft crystal's error per GPa can be many times that."}, "notes": ["The remaining notes are on the crystal's structure and ground state.", "The ground state's two gaps alone don't show whether spin–orbit coupling has inverted the bands.", "Without spin–orbit coupling, the gap in r²SCAN+rVV10 of a compound of Pb, Bi or Po can be far wider than the real one, as it is in PbTe and Bi₂Te₃.", "With spin–orbit coupling a gap in r²SCAN+rVV10 is usually too narrow, unless the bands are inverted, so it needn't be nearer the real one than the gap without."], "caution": "Some of these results are doubtful; see the notes after them.", "values": {"gap_slope_with_pressure_meV_per_GPa": 107, "gap_slope_with_log_volume_eV": -2.93, "least_direct_gap_slope_with_log_volume_eV": -3.01, "hydrostatic_bulk_modulus_GPa": 27.4}, "structure": {"origin_choice": 2, "cell": {"a": 4.689, "c": 7.76}, "sites": [["Na", "2c", 0.25, 0.25, 0.3534], ["Mg", "2a", 0.75, 0.25, 0], ["Bi", "2c", 0.25, 0.25, 0.7674]], "relaxed_in": "r²SCAN+rVV10", "starting_structure": "a calculated one, made by putting other elements into a structure from the Materials Project or the Crystallography Open Database and relaxing it with the learned potential PET-OMat"}, "ground_state": {"method": "r²SCAN+rVV10", "program": "dft", "energy_above_hull_meV_per_atom": 0, "band_gap_eV": 0.74, "band_gap_with_spin_orbit_eV": 0.21, "magnetic_order": "none"}, "notes_on_the_results": {"notes": ["With 2% less and more volume (steps of 0.02 in ln V), and the shape and atoms relaxed, the pressure changes by +0.57 and −0.53 GPa, which is a bulk modulus of 27.4 GPa. Each 1% of volume changes a by 0.32% and c by 0.36%.", "The r²SCAN+rVV10 gap changes by +59 meV when squeezed and by −58 meV when stretched, so dE/d ln V is −2.93 eV and dE/dP is 107.2 meV per GPa.", "The least direct gap changes by +61 meV when squeezed and by −59 meV when stretched, so its dE/d ln V is −3.01 eV and its dE/dP is 110.1 meV per GPa.", "Spin–orbit coupling more than halves the gap in r²SCAN+rVV10, so these values, which leave it out, may be far off."]}, "run_times": {"this_property": ["r²SCAN+rVV10 relaxation in a fixed cell, 5 runs (6 atoms, 216 k-points): from 10 s (1 step) to 21 s (3 steps) on 4 vCPUs (Intel Xeon), summing to 74 s.", "r²SCAN+rVV10 single point with band energies, 3 runs (6 atoms, 128 k-points): from 9 s (bands at 35 k-points) to 10 s (bands at 25 k-points) on 4 vCPUs (Intel Xeon), summing to 28 s.", "Together these used 6.8 vCPU-minutes."]}}